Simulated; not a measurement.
{"material": "I4/mmm In(101) on R-3 NiTiO₃(0001)", "family": "metals on semiconductors and insulators", "design": {"substrate": "NiTiO3", "film": "In", "fit": 1}, "method": "One abrupt interface between two stoichiometric slabs in vacuum, at 0 K, with the film strained to the substrate. Indices are on the axes of each space group's standard setting. Each crystal was relaxed beforehand in r²SCAN+rVV10 in VASP. The learned potential PET-MAD ranked its faces and endings, and with D3 chose the arrangement, and but for magnetic metals and some other magnets set the film's thinning and inner displacements and each slab's far face, which DFT holds as they are. r²SCAN+rVV10 in our DFT code (PAW, 480 eV, dipole correction) relaxed up to 6 Å on each side of the interface, and the same atoms of each slab alone, for up to three pairs of endings. The values are those of the pair with the highest work of separation less the cost of its two cuts, which is the potential's less what the bare slabs gain in DFT. Band edges are those of the unstrained bulk crystals in HSE06, plus any spin–orbit shift from r²SCAN in VASP, lined up by the atoms' potentials in each slab's middle, and followed to the interface along any field there.", "check_against_measurements": {"summary": "The barriers were compared with published measurements on 249 pairs, whatever face was measured and with a pair's two barriers related by its measured gap, and were 0.45 eV off for electrons and 0.53 for holes (root mean square), with the largest misses on wide gaps. Their differences between two substrates under one metal beat predicting none, though for electrons only narrowly without the gaps of over 5 eV, but those between two metals on one substrate didn't: they were 0.44 eV off against 0.38, though 70% of those measured at 0.2 eV or more had the right sign. The works were compared with those of 62 pairs, mostly from liquid drops on ceramics or glass and then raised by 28% (the median by which the solid metals' calculated surface energies exceed their liquids' measured surface tensions), and were 0.76 J/m² too high on average, most of all on nitrides, SiC and diamond, and their differences were worse than predicting none (1.04 against 0.54 J/m²). The dipole is unchecked. Where two metals' barriers were calculated to differ by 0.65 eV or more, the measured difference was typically a third of that, so a ranking of metals is the calculation's, and may not hold in real contacts. The 25 electron barriers that were calculated at 0.6 eV or less, with 1.5 eV or more for holes, were 0.5 eV too low on average. About a fifth of the library was added after this comparison: most of its magnets, ordered alloys and semimetals, every crystal of over 24 atoms, and those with Pr, Nd or a noble gas. Eleven electron barriers with those metals, seven of them Cr's, were then 0.77 eV off, or 0.43 without Cr on BN, which was 2.2 eV too low. Three more were stopped unfinished.", "properties": {"electron barrier": {"bar": "missed, with an error in a change of substrate of 0.63 eV, against a bar of 0.40 and 1.31 for predicting no change", "least_change_taken_as_resolved": "0.65 eV"}, "hole barrier": {"bar": "missed, with an error in a change of substrate of 0.80 eV, against a bar of 0.40 and 1.71 for predicting no change", "least_change_taken_as_resolved": "0.8 eV"}}, "failed": {"a barrier's change between two metals on one substrate": "an error of 0.44 eV, against a bar of 0.40 and 0.38 for predicting no change", "work of separation": "an error in a change of 1.04 J/m², against a bar of 0.45 and 0.54 for predicting no change"}}, "warnings": ["HSE06 can miss a magnet's gap by over 1 eV. It makes those of iron(III)'s and chromium(III)'s oxides too wide, and those of manganese(II)'s compounds too narrow.", "Nothing tests how far the two crystals would react in time, or whether this interface could be grown. Other faces, endings or oxygen contents can give very different values."], "caution": "Some of these results are doubtful; see the notes after them.", "substrate": {"formula": "NiTiO3", "space_group": "R-3", "face": "(0001)", "cells_in_the_ending": 1, "outer_planes_before_relaxing": "Ni, O₃ at 0.9 Å, Ti at 1.7 Å, Ti at 2.4 Å", "on_the_relaxed_bare_face": "each element's outermost atom lies at a depth of 0.0 Å for Ni, 0.5 Å for O and 1.3 Å for Ti", "hse06_gap_eV": 4.17, "r2scan_rvv10_gap_without_spin_orbit_coupling_eV": 2.34, "spin_orbit_coupling_included": false, "bare_ionisation_energy_eV": 7.24, "bare_electron_affinity_eV": 3.08}, "film": {"formula": "In", "space_group": "I4/mmm", "face": "(101)", "cells_in_the_ending": 1, "outer_planes_before_relaxing": "In, In at 2.7 Å", "note": "The lattice lengths are the unstrained crystal's, and the bare levels the strained film's.", "bare_work_function_eV": 3.99}, "fit": "7 cells of In(101) on 3 of NiTiO₃(0001), with [3-1-3] along [10-10], in 65.4 Å² and 155 atoms; the film is strained by −0.7% and −1.3% in the plane and +1.8% along its normal", "values": {"electron_barrier_eV": 1.11, "hole_barrier_eV": 3.05, "work_of_separation_J_per_m2": 1.06, "shortest_distance_across_A": 2.25, "interface_dipole_eV": -0.2}, "standard_errors": {}, "definitions": {"electron_barrier_eV": "The substrate's conduction edge less the Fermi level.", "hole_barrier_eV": "The Fermi level less the substrate's valence edge.", "work_of_separation_J_per_m2": "The energy to part the interface into two relaxed slabs, with the film still strained.", "shortest_distance_across_A": "The shortest distance between an atom of the substrate and one of the film.", "interface_dipole_eV": "How far joining raises the film's levels against the substrate's, from where a common vacuum level puts them."}, "search": ["the learned potential PET-MAD, with D3's dispersion, relaxed 32 placings, and has a work of separation of 0.72 J/m² for this one", "NiTiO₃ ends, before relaxing and in one cell of its face, in Ni, O₃ at 0.9 Å, Ti at 1.7 Å, Ti at 2.4 Å", "the potential has no spin, and was given Mg in place of Ni"], "other_endings": [], "bonding": "shortest distance across 2.25 Å (In–O, the film's atom first); contacts within 1.17 times their covalent radii and 0.7 Å of both atoms' shortest: In–O 4.6 per nm² at 2.25–2.27 Å, In–Ni 6.1 per nm² at 2.56–2.83 Å", "magnetism": ["bulk NiTiO₃ is antiferromagnetic, with 1.6 µB on Ni, which came lowest from 8 collinear starts in VASP's r²SCAN before it was relaxed, by 3 meV for each magnetic atom; longer and non-collinear orders weren't tried, and the real crystal's may differ", "in our DFT code's spheres, which differ from VASP's, its magnetic atoms nearest the interface have 1.1 to 1.3 µB on Ni, against 1.5 µB on Ni at the bare face; inside the slab they have 1.6 µB on Ni", "NiTiO₃'s cells are counted as magnetic ones, and its slab's moments needn't cancel", "with spins started as in the bulk, the joined cell has −1.4 µB, and its parts 0.0"], "moments_of_the_structures_atoms_bohr_magnetons": [1.53, 0.07, 0.07, 0.07, 0.01, -0.04, -0.07, -0.07, -0.07, -1.63, -1.63, -0.07, -0.07, -0.07, -0.04, 0.04, 0.07, 0.07, 0.07, 1.62, 1.61, 0.07, 0.07, 0.07, 0.05, -0.04, -0.07, -0.07, -0.07, -1.62, -1.62, -0.08, -0.07, -0.02, -0.04, -0.0, 0.05, 0.03, 0.02, 1.13, 1.53, 0.07, 0.07, 0.07, 0.01, -0.04, -0.07, -0.07, -0.07, -1.63, -1.63, -0.07, -0.07, -0.07, -0.04, 0.04, 0.07, 0.07, 0.07, 1.62, 1.61, 0.07, 0.07, 0.07, 0.05, -0.04, -0.08, -0.08, -0.08, -1.62, -1.59, -0.07, -0.02, -0.08, -0.04, -0.0, 0.03, 0.01, 0.05, 1.57, 1.53, 0.07, 0.07, 0.07, 0.01, -0.04, -0.07, -0.07, -0.07, -1.63, -1.63, -0.07, -0.07, -0.07, -0.04, 0.04, 0.07, 0.07, 0.07, 1.62, 1.61, 0.07, 0.07, 0.07, 0.05, -0.04, -0.07, -0.07, -0.07, -1.62, -1.62, -0.02, -0.08, -0.07, -0.04, -0.01, 0.01, 0.05, 0.03, 1.26, 0.0, 0.0, 0.0, 0.0, -0.0, 0.01, -0.0, 0.0, -0.0, -0.0, 0.0, 0.0, 0.0, 0.0, -0.0, 0.01, 0.0, 0.0, 0.0, -0.0, 0.01, 0.0, 0.0, 0.0, 0.0, -0.0, 0.0, 0.0, 0.0, -0.0, 0.0, 0.0, 0.0, 0.0, -0.01], "structure": {"cell_A": [[7.528, 4.346, 0.0], [-7.528, 4.346, 0.0], [0.0, 0.0, 44.8]], "symbols": "Ni O O O Ti Ti O O O Ni Ni O O O Ti Ti O O O Ni Ni O O O Ti Ti O O O Ni Ni O O O Ti Ti O O O Ni Ni O O O Ti Ti O O O Ni Ni O O O Ti Ti O O O Ni Ni O O O Ti Ti O O O Ni Ni O O O Ti Ti O O O Ni Ni O O O Ti Ti O O O Ni Ni O O O Ti Ti O O O Ni Ni O O O Ti Ti O O O Ni Ni O O O Ti Ti O O O Ni In In In In In In In In In In In In In In In In In In In In In In In In In In In In In In In In In In In", "substrate_atoms": 120, "positions_from_the_learned_potential_A": [[-0.0, 5.8, 7.27], [-3.39, 3.08, 7.62], [1.85, 5.75, 7.62], [-5.99, 4.21, 7.62], [2.51, 7.24, 8.46], [2.51, 4.35, 8.96], [-4.18, 4.21, 9.83], [3.23, 5.86, 9.83], [0.95, 7.32, 9.83], [-0.0, 5.8, 10.79], [-5.02, 2.9, 11.32], [-0.82, 4.49, 12.26], [-0.72, 7.16, 12.26], [1.54, 5.74, 12.26], [0.0, 8.69, 13.05], [-0.0, 5.79, 13.67], [-1.69, 5.65, 14.46], [0.72, 7.33, 14.46], [0.97, 4.4, 14.46], [2.51, 7.24, 15.41], [2.51, 4.35, 15.86], [1.69, 5.94, 16.81], [-5.74, 4.26, 16.81], [-3.48, 2.84, 16.81], [0.0, 5.79, 17.61], [2.51, 7.24, 18.22], [0.82, 7.1, 19.02], [0.72, 4.43, 19.02], [-1.54, 5.85, 19.02], [-0.01, 0.01, 19.93], [-0.0, 5.79, 20.48], [-3.36, 3.05, 21.44], [1.81, 5.71, 21.43], [-5.9, 4.38, 21.55], [2.53, 7.2, 22.32], [2.49, 4.37, 22.83], [-4.14, 4.19, 23.69], [3.21, 5.86, 23.63], [0.95, 7.33, 23.63], [-0.0, 5.8, 24.38], [2.51, 1.45, 7.27], [-0.88, 7.43, 7.62], [-3.17, 5.75, 7.62], [4.05, 4.21, 7.62], [5.02, 2.9, 8.46], [-2.51, 4.35, 8.96], [5.86, 4.21, 9.83], [-1.79, 5.86, 9.83], [3.46, 2.97, 9.83], [2.51, 1.45, 10.79], [5.02, 2.9, 11.32], [-5.84, 4.49, 12.26], [1.79, 2.81, 12.26], [-3.48, 5.74, 12.26], [2.51, 4.35, 13.05], [2.51, 1.45, 13.67], [0.82, 1.31, 14.46], [3.23, 2.98, 14.46], [-4.05, 4.4, 14.46], [-2.51, 7.24, 15.41], [-2.51, 4.35, 15.86], [-3.33, 5.94, 16.81], [4.3, 4.26, 16.81], [-0.97, 7.19, 16.81], [-5.02, 5.79, 17.61], [5.02, 2.9, 18.22], [3.33, 2.76, 19.02], [-4.3, 4.43, 19.02], [0.97, 1.51, 19.02], [2.52, 4.35, 19.93], [2.51, 1.45, 20.35], [-0.84, 7.4, 21.43], [-3.36, 5.74, 21.56], [4.05, 4.25, 21.44], [5.05, 2.94, 22.34], [-2.48, 4.35, 22.83], [5.87, 4.2, 23.64], [-1.79, 5.84, 23.62], [3.46, 3.02, 23.7], [2.51, 1.45, 22.99], [5.02, 5.8, 7.27], [1.62, 3.08, 7.62], [-0.66, 1.4, 7.62], [-0.97, 4.21, 7.62], [-0.0, 2.9, 8.46], [-0.0, 8.69, 8.96], [0.84, 4.21, 9.83], [0.72, 1.51, 9.83], [-1.56, 2.97, 9.83], [-2.51, 1.45, 10.79], [-0.0, 2.9, 11.32], [4.2, 4.49, 12.26], [-3.23, 2.81, 12.26], [-0.97, 1.39, 12.26], [-2.51, 4.35, 13.05], [-2.51, 1.45, 13.67], [3.33, 5.65, 14.46], [-1.79, 2.98, 14.46], [5.99, 4.4, 14.46], [0.0, 2.9, 15.41], [7.53, 4.35, 15.86], [-0.82, 1.59, 16.81], [-0.72, 4.26, 16.81], [1.54, 2.84, 16.81], [-2.51, 1.45, 17.61], [-0.0, 2.9, 18.22], [-1.69, 2.76, 19.02], [5.74, 4.43, 19.02], [3.48, 5.85, 19.02], [-2.51, 4.33, 19.93], [-2.51, 1.45, 20.49], [1.72, 2.91, 21.56], [-0.69, 1.38, 21.44], [-0.98, 4.26, 21.43], [-0.05, 2.9, 22.34], [-0.02, 8.67, 22.83], [0.85, 4.23, 23.61], [0.68, 1.49, 23.7], [-1.56, 2.98, 23.64], [5.02, 5.79, 24.31], [-3.52, 5.11, 37.53], [3.67, 2.62, 34.81], [2.24, 1.39, 32.14], [-3.5, 5.08, 29.4], [-1.73, 4.59, 26.88], [-6.74, 4.49, 37.53], [0.44, 2.0, 34.81], [-0.98, 0.77, 32.14], [-6.64, 4.56, 29.4], [-4.78, 3.75, 25.93], [5.09, 3.87, 37.53], [4.74, 5.73, 34.81], [3.32, 4.49, 32.14], [5.14, 3.78, 29.5], [-0.48, 7.76, 26.88], [1.86, 3.25, 37.53], [1.52, 5.1, 34.81], [0.09, 3.87, 32.14], [2.02, 3.18, 29.43], [3.88, 2.76, 26.03], [-1.37, 2.63, 37.53], [-1.71, 4.48, 34.81], [-3.13, 3.25, 32.14], [-1.16, 2.65, 29.5], [0.59, 1.97, 26.04], [2.94, 6.35, 37.53], [-4.93, 3.86, 34.81], [1.17, 6.98, 32.14], [2.92, 6.44, 29.51], [4.77, 5.81, 27.18], [-0.29, 5.73, 37.53], [-0.63, 7.59, 34.81], [-2.06, 6.35, 32.14], [-0.22, 5.74, 29.51], [1.59, 4.9, 26.93]], "relaxed_positions_A": [[-0.0, 5.8, 7.27], [-3.39, 3.08, 7.62], [1.85, 5.75, 7.62], [-5.99, 4.21, 7.62], [2.51, 7.24, 8.46], [2.51, 4.35, 8.96], [-4.18, 4.21, 9.83], [3.23, 5.86, 9.83], [0.95, 7.32, 9.83], [-0.0, 5.8, 10.79], [-5.02, 2.9, 11.32], [-0.82, 4.49, 12.26], [-0.72, 7.16, 12.26], [1.54, 5.74, 12.26], [0.0, 8.69, 13.05], [0.0, 5.79, 13.67], [-1.69, 5.65, 14.46], [0.72, 7.33, 14.46], [0.97, 4.4, 14.46], [2.51, 7.24, 15.41], [2.51, 4.35, 15.86], [1.69, 5.94, 16.81], [-5.74, 4.26, 16.81], [-3.48, 2.84, 16.81], [0.0, 5.79, 17.61], [2.51, 7.24, 18.22], [0.82, 7.1, 19.02], [0.72, 4.43, 19.02], [-1.54, 5.85, 19.02], [-0.0, 0.02, 19.99], [-0.0, 5.8, 20.42], [-3.35, 3.04, 21.36], [1.79, 5.71, 21.38], [-5.91, 4.35, 21.47], [2.57, 7.17, 22.28], [2.43, 4.38, 22.8], [-4.16, 4.22, 23.61], [3.25, 5.86, 23.56], [0.96, 7.3, 23.62], [-0.03, 5.81, 24.62], [2.51, 1.45, 7.27], [-0.88, 7.43, 7.62], [-3.17, 5.75, 7.62], [4.05, 4.21, 7.62], [5.02, 2.9, 8.46], [-2.51, 4.35, 8.96], [5.86, 4.21, 9.83], [-1.79, 5.86, 9.83], [3.46, 2.97, 9.83], [2.51, 1.45, 10.79], [5.02, 2.9, 11.32], [-5.84, 4.49, 12.26], [1.79, 2.81, 12.26], [-3.48, 5.74, 12.26], [2.51, 4.35, 13.05], [2.51, 1.45, 13.67], [0.82, 1.31, 14.46], [3.23, 2.98, 14.46], [-4.05, 4.4, 14.46], [-2.51, 7.24, 15.41], [-2.51, 4.35, 15.86], [-3.33, 5.94, 16.81], [4.3, 4.26, 16.81], [-0.97, 7.19, 16.81], [-5.02, 5.79, 17.61], [5.02, 2.9, 18.22], [3.33, 2.76, 19.02], [-4.3, 4.43, 19.02], [0.97, 1.51, 19.02], [2.52, 4.34, 19.99], [2.51, 1.45, 20.3], [-0.82, 7.39, 21.39], [-3.33, 5.75, 21.48], [4.06, 4.27, 21.38], [5.05, 2.99, 22.32], [-2.46, 4.4, 22.79], [5.87, 4.24, 23.57], [-1.75, 5.87, 23.58], [3.44, 3.0, 23.64], [2.51, 1.46, 22.78], [5.02, 5.8, 7.27], [1.62, 3.08, 7.62], [-0.66, 1.4, 7.62], [-0.97, 4.21, 7.62], [-0.0, 2.9, 8.46], [-0.0, 8.69, 8.96], [0.84, 4.21, 9.83], [0.72, 1.51, 9.83], [-1.56, 2.97, 9.83], [-2.51, 1.45, 10.79], [-0.0, 2.9, 11.32], [4.2, 4.49, 12.26], [-3.23, 2.81, 12.26], [-0.97, 1.39, 12.26], [-2.51, 4.35, 13.05], [-2.51, 1.45, 13.67], [3.33, 5.65, 14.46], [-1.79, 2.98, 14.46], [5.99, 4.4, 14.46], [0.0, 2.9, 15.41], [7.53, 4.35, 15.86], [-0.82, 1.59, 16.81], [-0.72, 4.26, 16.81], [1.54, 2.84, 16.81], [-2.51, 1.45, 17.61], [0.0, 2.9, 18.22], [-1.69, 2.76, 19.02], [5.74, 4.43, 19.02], [3.48, 5.85, 19.02], [-2.52, 4.34, 19.99], [-2.51, 1.45, 20.43], [1.7, 2.95, 21.48], [-0.7, 1.39, 21.38], [-0.98, 4.29, 21.38], [-0.09, 2.9, 22.31], [0.01, 8.62, 22.78], [0.8, 4.25, 23.59], [0.71, 1.5, 23.63], [-1.59, 2.96, 23.57], [5.02, 5.8, 24.38], [-3.15, 5.23, 37.25], [4.03, 2.74, 34.53], [2.61, 1.51, 31.86], [-3.48, 5.03, 29.08], [-1.73, 4.55, 26.49], [-6.38, 4.61, 37.25], [0.81, 2.12, 34.53], [-0.62, 0.89, 31.86], [-6.67, 4.54, 29.07], [-4.9, 3.59, 25.65], [5.45, 3.99, 37.25], [5.11, 5.85, 34.53], [3.68, 4.61, 31.86], [5.19, 3.69, 29.21], [-0.56, 7.73, 26.49], [2.22, 3.37, 37.25], [1.88, 5.22, 34.53], [0.46, 3.99, 31.86], [2.03, 3.15, 29.13], [3.82, 2.75, 25.87], [-1.0, 2.75, 37.25], [-1.34, 4.6, 34.53], [-2.77, 3.37, 31.86], [-1.16, 2.65, 29.27], [0.49, 2.05, 25.81], [3.3, 6.47, 37.25], [-4.57, 3.98, 34.53], [1.53, 7.1, 31.86], [2.94, 6.41, 29.25], [4.72, 5.79, 26.93], [0.07, 5.85, 37.25], [-0.27, 7.71, 34.53], [-1.7, 6.48, 31.86], [-0.18, 5.68, 29.19], [1.56, 4.98, 26.63]], "largest_force_eV_per_A": 0.074}, "notes_on_the_results": {"known_limit": "Against measurements of liquid metals on crystals with a gap, this method's works of separation did worse than predicting no change. They are those of ideal, clean faces, and can be many times the measured ones, above all on diamond, SiC and nitrides. Our DFT code often warns that a k-mesh, which is shifted off Γ, lacks the crystal's symmetry. For 107 bulk crystals with that warning, the HSE06 gaps were within 0.1 eV of VASP's. Its effect on the slabs is untested. ", "warnings": ["The slab of NiTiO₃ carries a field, by which its levels are put 0.31 eV lower at the interface than in its middle. The values are less sure for that.", "The joined cell has rearranged, moving an atom of Ni in NiTiO₃ by 1.7 Å, and another search could end elsewhere.", "Alone, the slab of NiTiO₃ has rearranged, moving an atom of Ni by 1.7 Å, much as in the joined cell. Its bare levels are that slab's, and the work is measured against it.", "The calculated cell of In differs in shape from its measured one by over 5%, so the fit and the strains may not be the real crystal's."]}, "run_times": ["structure search with the learned potential PET-MAD and D3 (155 atoms): 355 s on 16 vCPUs (AMD EPYC).", "r²SCAN+rVV10 potentials and edges of a bulk crystal in our DFT code (20 atoms): 50 s on 16 vCPUs (Intel Xeon).", "HSE06 band edges of a bulk crystal in our DFT code (20 atoms): 26 s on 60 vCPUs (Intel Xeon).", "r²SCAN+rVV10 relaxation of a slab in our DFT code, 4 runs (35 to 155 atoms): 48 to 3,620 s each on 16 vCPUs (Intel Xeon).", "r²SCAN+rVV10 single point of a slab in our DFT code (155 atoms): 651 s on 60 vCPUs (Intel Xeon).", "r²SCAN+rVV10 single point of a slab in our DFT code, 2 runs (35 to 120 atoms): 29 to 369 s each on 16 vCPUs (Intel Xeon)."]}